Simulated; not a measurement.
{"film": "CoSi2", "face": "CoSi₂(110)", "precursor": "CoCp(CO)2", "co_reactants": ["SiH3N(CH3)2"], "abbreviations": {"CpH": "cyclopentadiene, C5H6", "Cp": "cyclopentadienyl, C5H5"}, "about": "A calculated cycle of thermal atomic layer deposition (ALD), in growth on one face of the film itself, so it says nothing of nucleation on another material. Its values are calculated, and use a measurement only where they say so. The precursor and the process may never have been tried, and volatility wasn't calculated. * marks an adsorbed species, (g) a gas and (s) a solid. Formulas show which atoms are joined, and no multiple bonds.", "caveat": "In rev-vdW-DF2's tests of this slab with Cl, CO and an adatom, a finer k-mesh than the energies' moved an energy of adsorption by up to 0.03 eV (1.8%), a wider cell (where the site was the same) by 0.02 eV (1.3%), and more held layers by 0.03 eV (1.8%), where the percentages are of those energies' mean size.", "series": ["Thermal ALD on CoSi₂(110) with SiH3N(CH3)2, in which the metal's precursor changes", "Thermal ALD on CoSi₂(110) from CoCp(CO)2, in which the co-reactant changes", "Thermal ALD from CoCp(CO)2 and SiH3N(CH3)2, in which the film or its face changes"], "conditions": "CoCp(CO)2 at 10 Pa for 2 s, then SiH3N(CH3)2 at 100 Pa for 10 s, each followed by 5 s in vacuum.", "method": {"slab": "The slab was cut from the crystal at rev-vdW-DF2's lattice (a = 5.349 Å), and is 7.6 Å thick, with its lowest 60% of atoms held and Co and Si outermost. In rev-vdW-DF2 its surface energy is 16% above that of the lowest face that was tried, (111), at chemical potentials midway between those of the film's equilibria with its two neighbouring solids.", "dft": "Plane-wave PAW DFT in our DFT code. Each adsorbed fragment and each step was calculated alone on a slab about 11 to 14 Å wide. Learned potentials proposed poses and paths, and rev-vdW-DF2 gave the structures and the adsorbates' harmonic vibrations. r²SCAN+rVV10, optB88-vdW and RPBE are single points on those. optB88-vdW is close kin to rev-vdW-DF2, so their agreement shows little. RPBE has no dispersion, and can leave a molecule unbound on those structures, which acts as a false barrier to its landing, so its kinetics means little for bulky precursors.", "network": "The steps were listed by rule: the loss of each ligand, the scissions of small fragments, chosen transfers of H and of ligands, and the ways to volatile products. A step outside that list may be faster. A metal complex or silane that any of our cycles doses is taken only in the pose in which it lands, even where a step makes it on the face. Some have a form that is lower by 0.2 to about 2 eV, so such a step can be far too slow. A larger ligand breaks down only by the one or two routes that a rough search with the learned potential PET-MAD found easiest, and takes H in one order. That choice matters: for one Ru precursor, adding other cycles' carbon fragments cut the growth 7 to 600 times, and the precursor's own deposition thousands of times.", "rates": "Harmonic transition-state theory, on the adsorbates' own modes less a saddle's lowest, with those under 50 cm⁻¹ raised to that, and ideal gases with their full entropy. There's no tunnelling, and equivalent paths count once. Diffusion and a molecule's landing in its adsorbed state are assumed to have no barrier. An atom joins or leaves a solid, with no barrier, as a bare adatom. On a flat face a lone one usually lies well above the solid, so the last ligand may leave more easily at a real step or island. A metal atom can also do so with one of the face's O, as at a kink, and in a further run with one halogen. Either can give etching, which may or may not be real. Where DFT's layers of a compound film's own elements, or of Al or Zn, gather into islands, atoms also pass straight between those and the solids, which can speed etching as well as growth, though a step's values are a lone adatom's. Other atoms first have to leave theirs.", "simulation": "Our own mean-field rate equations, with 15 sites a nm² and nothing fitted to measurements, ran from the clean face for up to 100 cycles. Residues can go on building up for thousands, so even a growth that isn't marked as still changing may later fall, or stop. By-products never return, one with a metal, Si or B but no C or H leaves no faster than its vapour pressure in that functional allows (where it isn't also a reactant, and the calculated solids and 100 Pa of O2 can make it up; RPBE's is often many powers of ten above the others', and can give false etching), and the face keeps its structure. In a cycle, residues stay on top and block the face, and a solid that their chemical potentials favour is only noted. The precursor was also run by itself, on the steps that all its cycles on this face share, and once more with its metal's carbides, nitrides, oxides and phosphides free to grow and one atomic layer of the film within reach. Any carbon of its own can also become graphite, with no barrier, in a third such run, and in no other. In those three its own O, and its N except on a nitride, are crowded as its other fragments are. No other solid has a surface of its own, so the model can miss the growth of an oxide that ends a real window. The cycles ended sooner only where they repeated exactly, or were very slow to integrate. Any others are marked as still changing if their deposit varied by over 5% plus 0.005 atoms a nm² in the last 30, unless they swing. A swing's mean can depend on the time steps. The metal and each calculated compound of the film's two elements can grow, with no barrier to nucleation or to mixing, though a bare metal atom reaches a compound only through its pure solid, and one atomic layer of the earlier film can react in each cycle, or in the whole of a reactant's run by itself. Many windows rest on that depth. Si or B that nothing takes up stays adsorbed, so its dose limits itself by assumption. Bare foreign adatoms that are under 1e-20 a site name no solid, unless the face also holds islands of them, or bare carbon chains.", "crowding": "A fragment's binding weakens as in DFT's layers of it, or of one with the same two or more atoms other than H, and steeply beyond the densest, which a small cell can make too sharp for a large ligand. Any other, and NH3, is raised by the layer's spreading pressure times its van der Waals footprint, and if it's volatile by at most its binding. Any attraction in DFT's layers is left out, unless single atoms gather into islands. A gas with a calculated vapour pressure counts as volatile above 1e-4 Pa, a sharp switch that can itself start or stop the growth. Only this cycle's own layers lend their curves, so another cycle on this face may crowd the same fragment differently. A molecule that may lie on top of the layer takes almost no room, so one that evaporates slowly can pile up past a layer. A metal complex's saddle is raised as its reactants are, and any other by the mean of its two sides. There are no hydrogen bonds between unlike species, so NH3 and H2O are hindered too much. In 5678 of our rev-vdW-DF2 calculations of a fragment or a saddle in a layer of another, made after this rule was chosen, the mean rise was 0.52 eV, and 0.80 eV by this rule, whose mean error was 0.50 eV (77% of the rises' mean size). 40% of those layers were of O, CO, Cl or F, and 75% on pure metals. A full layer can jam, since a step's products need their whole size in it, which can give a false lack of growth. Growth can be very sensitive to those sizes: making one residue 7% smaller cut one cycle's a hundredfold, and giving fragments that differ only in H their own sizes, in place of one, moved some onsets by over 200 K, in several functionals alike. The model also assumes that H crowds only H, that bare metal atoms crowd only each other, that a co-reactant's own O, N, halogen, Si, B, Al or Zn species crowd only each other (but for O beside a halide or oxide precursor), and that all the rest crowd each other. In DFT's layers those groups do crowd each other. The assumption stands in for a real layer's defects and for reactions on top of it, so the groups' amounts can add up to more than a real face holds. One further run has a single group. Where a layer was calculated in two cells, and its lone fragment binds more strongly in the wider one than in the narrower, that gain is left out, as is any smaller repulsion."}, "checks_against_measurements": ["This model missed our pass mark against published processes (70% of each outcome right, and temperatures within 50 K, better than guessing their median and 75% in order). So did an earlier version, whose cases guided its changes. It ran at its own doses, on flat faces, and is fitted to no case, but wasn't built blind to any. Growth counted, self-limited or not, at any temperature that the paper tried, unless one foreign solid stayed favoured. The figures are rev-vdW-DF2's. Its new cases are too few for a pass. Of 6 processes that grew the metal, it grew it in 3, but all of those are just old cases with one more dose. In 6 that grew an oxide or a nitride, it grew no metal, but nothing else either. For 7 precursors, its temperatures of decomposition were a mean 219 K from the published ones (42% of the absolute temperature; +162 K with its sign), or 120 K (23%; +40 K) if their carbon can become graphite, against 85 K for guessing their median. Many of the published ones are only upper bounds, and one is disputed. On the old cases, which are no test of the changes, it grew the metal in 19 of the 24 that did (RPBE in 4, and rev-vdW-DF2 in 2 if every adsorbate crowds every other), and wrongly in 3 of the 11 that didn't. It was off by 78 K (16%; +58 K) in 18 lowest reported temperatures of growth, against 47 K for guessing, and by 267 K (50%; +255 K) in 8 of decomposition, or 126 K (24%; +37 K) with graphite, against 86 K. Temperatures outside 50 to 650 °C count as those ends, and without graphite 9 of the 15 precursors didn't decompose below 650 °C. Most of the processes that grew the metal burn the ligands of Ru, Rh or Ir, and none confirms the model's growth from a chloride, or of a silicide or an aluminide.", "The model also missed our pass mark on published processes for Co, Cu, Ni, Pt, W and four nitrides, with no silicide or aluminide among them. They were listed beforehand, but the model was then changed after runs on closely related cycles, and a few weren't calculated. In rev-vdW-DF2 it grew the metal in 13 of 15 that did (7 if every adsorbate crowds every other, and 4 in RPBE), though two of those were only a Cu precursor's own decomposition. The count stayed at 13 until more of nitrogen's steps were added, which made it 14, but that came after these results had been seen, so the gain is no test. It grew the metal in just 2 of 12 more that had been set aside as poorer tests. It grew a conducting nitride in 2 of 10 that did, and only from 450 °C. Of 28 that gave an oxide, another nitride or nothing, it wrongly grew the conductor in 11 (4 with that crowding), and nothing in 14. With O₂ or O₃ as the only co-reactant, all 12 processes of Co, Cu, Ni and W really gave oxides, but it gave the metal in 7. It was off by a mean 122 K (23% of the absolute temperature; +89 K with its sign) in 11 lowest reported temperatures of growth, most of all on the nitrides, against 79 K for guessing their median. In 11 temperatures of decomposition, many only bounds and none on Cu or Ni, it was off by 264 K (51%; +264 K), or 135 K (26%; +84 K) with graphite, against 66 K. Those figures count as 650 °C the 2 that didn't grow below that, and the 7 that didn't decompose (1 with graphite).", "Against the tabulated enthalpies of 26 whole reactions of 12 precursors (halides, carbonyls and RuO₄), for each molecule of precursor, the mean absolute error was 1.57 eV (47% of the mean size) in rev-vdW-DF2, 1.59 (47%) in r²SCAN+rVV10, 1.94 (57%) in optB88-vdW and 1.76 (52%) in RPBE. Every one was too far uphill in every method, so the methods' spread doesn't show this error. VASP repeated three of them in all but RPBE, and was a further 0.05 to 0.36 eV uphill (2% to 13% of the error). In rev-vdW-DF2, 93 differences between them of over 0.3 eV (5.1 on average) were 15% off, and 95% had the right sign. So rev-vdW-DF2 missed our pass mark (0.5 eV and 15%). For 3 that burn two precursors' ligands, the mean absolute error was 5.53 eV (8.9% of the mean size) in rev-vdW-DF2, 4.46 (7.1%) in r²SCAN+rVV10, 5.67 (9.1%) in optB88-vdW and 4.88 (7.8%) in RPBE. So rev-vdW-DF2 missed our pass mark (the same).", "Against 15 barriers of small molecules on Ru, Rh, Ir and NiAl, derived from measurements (three are those of functionals that match molecular beams, one of them RPBE), the mean absolute error was 0.41 eV (46% of the mean size) in rev-vdW-DF2, 0.50 (55%) in r²SCAN+rVV10, 0.35 (39%) in optB88-vdW and 0.16 (18%) in RPBE. On average rev-vdW-DF2 put the 7 from the gas 0.56 eV (77%) too low, the 5 splittings on the surface 0.29 eV (31%) too low and the 3 recombinations 0.28 eV (22%) too high. In rev-vdW-DF2, 29 differences between them of over 0.2 eV (0.87 on average) were 58% off, and 86% had the right sign. So rev-vdW-DF2 missed our pass mark (0.2 eV and 25%, with differences under 50% off and 85% right in sign). RPBE met it. Trends between faces are barely tested. No measured case had a halogen, a precursor or a large ligand, or was on Mo or a silicide.", "Against 9 binding energies of H, O and small molecules on Ru, Rh and Ir, derived from measurements, the mean absolute error was 0.33 eV (29% of the mean size) in rev-vdW-DF2, 0.49 (43%) in r²SCAN+rVV10, 0.33 (29%) in optB88-vdW and 0.29 (25%) in RPBE. In rev-vdW-DF2, all of them were too strong. RPBE's error is mostly that of NH₃ and two alkanes, which it binds too weakly or not at all. In rev-vdW-DF2, 7 differences between them of over 0.2 eV (0.61 on average) were 25% off, and 100% had the right sign. So rev-vdW-DF2 missed our pass mark (0.2 eV and 25%, with differences under 50% off and 85% right in sign). Trends between faces are barely tested. No measured case had a halogen, a precursor or a large ligand, or was on Mo or a compound."], "this_network": {"fragments": 97, "steps": {"with a saddle": 149, "with no saddle on their lowest proposed path": 1, "with an estimated top": 1, "dropped, since a fragment of theirs falls apart by itself": 1}, "layers": 22}, "how_steps_are_given": "Each functional's list is the reaction energy and the barrier (electronic, in eV), and log10 of the rate constant per second at 200, 300 and 400 °C. All are for the bare face, and count from reactants that lie apart, so crowding changes them. A rate is the constant times each reactant's coverage, and a landing's is for one site at its dose's pressure. The bonds and the prefactor are rev-vdW-DF2's, and the prefactor goes with the electronic barrier at 300 °C. The lists of fastest steps rank only scissions, chosen transfers and desorption, and not additions or most other reverse steps, which may be faster.", "cycle": {"simulation": "rev-vdW-DF2's at 400 °C", "outcome": "no growth of CoSi2, with solid C favoured", "route": "A closed route for one unit of film, which doesn't run at any useful rate. It's pieced together from the commonest steps in any of that simulation's cycles, with a preference for taking up a co-reactant and for ordinary by-products.", "net": {"reaction": "CoCp(CO)2(g) + 2 SiH3N(CH3)2(g) → CoSi2(s) + CpH(g) + 2 HN(CH3)2(g) + 2 CO(g) + 3/2 H2(g)", "electronic energy, and free energy at 200, 300 and 400 °C with each gas at 1 bar, in eV": {"rev-vdW-DF2": [0.5, -1.58, -2.01, -2.44], "r²SCAN+rVV10": [0.57, -1.51, -1.94, -2.36], "optB88-vdW": [0.81, -1.27, -1.7, -2.13], "RPBE": [0.35, -1.73, -2.16, -2.58]}, "agreement": "The functionals agree on the sign at 300 °C, where they differ by up to 0.46 eV, or 24% of its mean size.", "by_other_methods": {"about": "Enthalpy at 298 K, partly from measurement. The gases and the solid's free atoms are in each method, in Gaussians, with rev-vdW-DF2's vibrations. The atoms condense by their elements' measured enthalpies of sublimation (CRC Handbook, 2000), and a compound forms from its elements in rev-vdW-DF2. It has no spin–orbit coupling, whose lowering of a heavy atom would put deposition further downhill. No rate or simulation uses it. Against the tabulated enthalpies of 12 reductions of gaseous halides and oxides by H₂, the mean absolute error was 0.46 eV (20% of the mean size) in ωB97M-V, 0.55 (23%) in ωB97M(2) and 0.35 (15%) in CCSD(T). So ωB97M-V missed our pass mark (0.5 eV and 15%). On the 26 reactions by which the slabs' methods were checked, the mean absolute error was 0.72 eV (21% of the mean size) in ωB97M-V, 0.85 (25%) in ωB97M(2) and 0.32 (9.4%) in CCSD(T). On the 3 that burn ligands, the mean absolute error was 1.68 eV (2.7% of the mean size) in ωB97M-V, 1.68 (2.7%) in ωB97M(2) and 0.32 (2.1%) in CCSD(T) (on the 1 that gave a value). No scored case had Rh or Ir. The double hybrid ωB97M(2) can break down on Ni and Co complexes: it gives 4.0 eV for Ni(CO)4 → Ni + 4 CO, over twice CCSD(T)'s 1.9. No scored case had Co.", "enthalpy_at_25_°C_eV": {"ωB97M-V": -1.15, "ωB97M(2)": 1.87}}}, "doses": [{"dose": "CoCp(CO)2", "sum": "1/2 CoSi2(s) + CoCp(CO)2(g) → 3/2 Co* + cyclo[CH(Si)CHCHCHCH]* + 2 CO(g)", "steps": [{"step": "CoCp(CO)2(g) → CoCp(CO)2*", "rev-vdW-DF2": [-1.81, 0.0, 3.8, 3.7, 3.7], "r²SCAN+rVV10": [-2.11, 0.0, 3.8, 3.7, 3.7], "optB88-vdW": [-1.82, 0.0, 3.8, 3.7, 3.7], "RPBE": [-0.28, 0.0, 1.3, 0.9, 0.6]}, {"step": "CoCp(CO)2* → CoCp(CO)* + CO*, with no saddle by assumption", "note": "Many starts of CoCp(CO)2* fell apart as they relaxed on the learned potential PET-MAD, so the simulation lets it split and rejoin with no saddle, beside any path that has one. DFT didn't test that.", "reaction_energy_eV": {"rev-vdW-DF2": -1.24, "r²SCAN+rVV10": -1.34, "optB88-vdW": -1.21, "RPBE": -1.46}}, {"step": "CoCp(CO)* → Co(Cp)* + CO*", "rev-vdW-DF2": [-0.5, 0.61, 6.3, 7.4, 8.2], "r²SCAN+rVV10": [-0.5, 0.77, 4.6, 6.0, 7.0], "optB88-vdW": [-0.33, 0.54, 7.0, 8.0, 8.7], "RPBE": [-0.25, 0.61, 6.3, 7.5, 8.2], "bonds_at_the_saddle": "Co–C 2.36 Å", "log10_prefactor": 12.8}, {"step": "Co(Cp)* → Co* + (Cp)*", "rev-vdW-DF2": [-0.43, 0.39, 10.0, 10.7, 11.2], "r²SCAN+rVV10": [-0.44, 0.43, 9.5, 10.3, 10.9], "optB88-vdW": [-0.53, 0.29, 11.0, 11.5, 11.9], "RPBE": [-0.49, 0.19, 12.1, 12.4, 12.7], "bonds_at_the_saddle": "Co–C 2.67 Å", "log10_prefactor": 14.1}, {"step": "CO* → CO(g)", "times": "2", "rev-vdW-DF2": [1.72, 1.72, -1.8, 1.2, 3.3], "r²SCAN+rVV10": [1.85, 1.85, -3.2, 0.1, 2.4], "optB88-vdW": [1.71, 1.71, -1.7, 1.3, 3.4], "RPBE": [1.39, 1.39, 1.7, 4.1, 5.8], "log10_prefactor": 16.3}, {"step": "1/2 CoSi2(s) → 1/2 Co(s) + Si*", "reaction_energy_eV": {"rev-vdW-DF2": 0.68, "r²SCAN+rVV10": 0.55, "optB88-vdW": 0.61, "RPBE": 0.56}}, {"step": "(Cp)* + Si* → cyclo[CH(Si)CHCHCHCH]*", "rev-vdW-DF2": [0.09, 0.74, 7.1, 8.5, 9.5], "r²SCAN+rVV10": [0.11, 0.95, 4.8, 6.7, 7.9], "optB88-vdW": [0.14, 0.76, 6.8, 8.3, 9.3], "RPBE": [-0.32, 0.59, 8.7, 9.9, 10.7], "bonds_at_the_saddle": "Si–C 2.54 Å", "log10_prefactor": 15.0}, {"step": "Co(s) → Co*", "times": "1/2", "reaction_energy_eV": {"rev-vdW-DF2": -1.18, "r²SCAN+rVV10": -1.08, "optB88-vdW": -1.07, "RPBE": -1.26}}]}, {"dose": "SiH3N(CH3)2", "sum": "3/2 Co* + cyclo[CH(Si)CHCHCHCH]* + 2 SiH3N(CH3)2(g) → 3/2 CoSi2(s) + CpH(g) + 2 HN(CH3)2(g) + 3/2 H2(g)", "steps": [{"step": "cyclo[CH(Si)CHCHCHCH]* → (Cp)* + Si*", "rev-vdW-DF2": [-0.09, 0.66, 6.1, 7.2, 8.0], "r²SCAN+rVV10": [-0.11, 0.84, 4.1, 5.6, 6.7], "optB88-vdW": [-0.14, 0.63, 6.4, 7.5, 8.3], "RPBE": [0.32, 0.91, 3.4, 5.0, 6.2], "bonds_at_the_saddle": "Si–C 2.54 Å", "log10_prefactor": 13.0}, {"step": "SiH3N(CH3)2(g) → SiH3N(CH3)2*", "times": "2", "rev-vdW-DF2": [-0.93, 0.0, 5.0, 4.9, 4.9], "r²SCAN+rVV10": [-1.09, 0.0, 5.0, 4.9, 4.9], "optB88-vdW": [-0.97, 0.0, 5.0, 4.9, 4.9], "RPBE": [0.11, 0.11, -2.1, -1.7, -1.3]}, {"step": "SiH3N(CH3)2* → SiH2N(CH3)2* + H*, with no saddle by assumption", "times": "2", "note": "Many starts of SiH3N(CH3)2* fell apart as they relaxed on the learned potential PET-MAD, so the simulation lets it split and rejoin with no saddle, beside any path that has one. DFT didn't test that.", "reaction_energy_eV": {"rev-vdW-DF2": -0.78, "r²SCAN+rVV10": -0.95, "optB88-vdW": -0.68, "RPBE": -0.63}}, {"step": "SiH2N(CH3)2* → SiHN(CH3)2* + H*", "times": "2", "rev-vdW-DF2": [0.04, 0.11, 13.0, 13.1, 13.1], "r²SCAN+rVV10": [-0.06, 0.08, 13.0, 13.1, 13.1], "optB88-vdW": [0.09, 0.15, 13.0, 13.1, 13.1], "RPBE": [-0.33, 0.0, 13.0, 13.1, 13.1], "bonds_at_the_saddle": "Si–H 2.18 Å", "log10_prefactor": 14.0}, {"step": "SiHN(CH3)2* → SiN(CH3)2* + H*", "times": "2", "rev-vdW-DF2": [-0.36, 0.18, 11.6, 11.8, 12.0], "r²SCAN+rVV10": [-0.58, 0.03, 13.0, 13.1, 13.1], "optB88-vdW": [-0.2, 0.25, 10.8, 11.2, 11.5], "RPBE": [-0.34, 0.08, 12.7, 12.8, 12.8], "bonds_at_the_saddle": "Si–H 2.28 Å", "log10_prefactor": 13.5}, {"step": "(Cp)* + H* → CpH*", "rev-vdW-DF2": [-0.21, 0.65, 6.3, 7.5, 8.4], "r²SCAN+rVV10": [-0.19, 0.68, 6.0, 7.3, 8.2], "optB88-vdW": [-0.21, 0.69, 5.9, 7.2, 8.1], "RPBE": [-0.32, 0.79, 4.8, 6.3, 7.3], "bonds_at_the_saddle": "C–H 1.70 Å", "log10_prefactor": 13.2}, {"step": "CpH* → CpH(g)", "rev-vdW-DF2": [1.58, 1.58, 2.4, 5.2, 7.1], "r²SCAN+rVV10": [1.9, 1.9, -1.0, 2.4, 4.8], "optB88-vdW": [1.51, 1.51, 3.2, 5.8, 7.7], "RPBE": [0.4, 0.4, 13.0, 13.1, 13.1], "log10_prefactor": 19.1}, {"step": "SiN(CH3)2* + H* → HN(CH3)2* + Si*", "times": "2", "note": "Its top is the highest of several saddles.", "rev-vdW-DF2": [0.31, 1.19, -0.9, 1.6, 3.3], "r²SCAN+rVV10": [0.5, 1.54, -4.6, -1.5, 0.7], "optB88-vdW": [0.17, 1.13, -0.3, 2.1, 3.7], "RPBE": [0.38, 0.98, 1.4, 3.5, 4.9], "bonds_at_the_saddle": "N–Si 3.06 Å, N–H 1.02 Å", "log10_prefactor": 12.1}, {"step": "HN(CH3)2* → HN(CH3)2(g)", "times": "2", "rev-vdW-DF2": [1.25, 1.25, 5.0, 7.1, 8.5], "r²SCAN+rVV10": [1.38, 1.38, 3.7, 6.0, 7.6], "optB88-vdW": [1.3, 1.3, 4.5, 6.6, 8.1], "RPBE": [0.51, 0.51, 12.9, 13.1, 13.1], "log10_prefactor": 18.1}, {"step": "2 H* → H2*", "times": "3/2", "rev-vdW-DF2": [0.13, 0.34, 10.7, 11.4, 11.8], "r²SCAN+rVV10": [0.29, 0.49, 9.2, 10.1, 10.7], "optB88-vdW": [0.09, 0.34, 10.7, 11.4, 11.8], "RPBE": [0.07, 0.31, 11.1, 11.7, 12.1], "bonds_at_the_saddle": "H–H 1.38 Å", "log10_prefactor": 14.4}, {"step": "H2* → H2(g)", "times": "3/2", "rev-vdW-DF2": [0.39, 0.39, 11.3, 11.8, 12.2], "r²SCAN+rVV10": [0.52, 0.52, 9.9, 10.7, 11.2], "optB88-vdW": [0.36, 0.36, 11.6, 12.1, 12.4], "RPBE": [0.22, 0.22, 13.0, 13.1, 13.1], "log10_prefactor": 15.3}, {"step": "Co* → Co(s)", "times": "3/2", "reaction_energy_eV": {"rev-vdW-DF2": 1.18, "r²SCAN+rVV10": 1.08, "optB88-vdW": 1.07, "RPBE": 1.26}}, {"step": "1/2 Co(s) + Si* → 1/2 CoSi2(s)", "times": "3", "reaction_energy_eV": {"rev-vdW-DF2": -0.68, "r²SCAN+rVV10": -0.55, "optB88-vdW": -0.61, "RPBE": -0.56}}]}]}, "competing_reactions": {"fastest_steps_of_each_reactant_and_ligand": {"CoCp(CO)2*": [{"step": "CoCp(CO)2* → CoCp(CO)* + CO*, with no saddle by assumption", "values": "as above"}, {"step": "CoCp(CO)2* → Co(CO)2* + (Cp)*", "rev-vdW-DF2": [-0.62, 0.33, 10.1, 10.8, 11.2], "r²SCAN+rVV10": [-0.67, 0.3, 10.5, 11.1, 11.4], "optB88-vdW": [-0.61, 0.29, 10.6, 11.2, 11.5], "RPBE": [-0.66, 0.21, 11.5, 11.9, 12.2], "bonds_at_the_saddle": "Co–C 2.85 Å", "log10_prefactor": 13.7}, {"step": "CoCp(CO)2* → CoCp(CO)* + CO*", "rev-vdW-DF2": [-1.24, 0.38, 9.1, 9.8, 10.3], "r²SCAN+rVV10": [-1.34, 0.5, 7.8, 8.7, 9.3], "optB88-vdW": [-1.21, 0.33, 9.6, 10.2, 10.6], "RPBE": [-1.46, 0.45, 8.3, 9.2, 9.7], "bonds_at_the_saddle": "Co–C 2.19 Å", "log10_prefactor": 13.1}, {"step": "CoCp(CO)2* → CoCp(CO)2(g)", "rev-vdW-DF2": [1.81, 1.81, -0.7, 2.6, 4.8], "r²SCAN+rVV10": [2.11, 2.11, -3.9, -0.1, 2.6], "optB88-vdW": [1.82, 1.82, -0.8, 2.5, 4.8], "RPBE": [0.28, 0.28, 13.0, 13.1, 13.1], "log10_prefactor": 18.4}], "SiH3N(CH3)2*": [{"step": "SiH3N(CH3)2* → SiH2N(CH3)2* + H*, with no saddle by assumption", "values": "as above"}, {"step": "SiH3N(CH3)2* → SiH2N(CH3)2* + H*", "note": "Its top is the highest of several saddles.", "rev-vdW-DF2": [-0.78, 0.11, 11.1, 11.3, 11.4], "r²SCAN+rVV10": [-0.95, 0.19, 10.2, 10.5, 10.8], "optB88-vdW": [-0.68, 0.08, 11.4, 11.5, 11.6], "RPBE": [-0.63, 0.07, 11.6, 11.7, 11.7], "bonds_at_the_saddle": "Si–H 1.52 Å", "log10_prefactor": 12.3}, {"step": "SiH3N(CH3)2* → SiH3N(CH3)2(g)", "rev-vdW-DF2": [0.93, 0.93, 9.0, 10.5, 11.5], "r²SCAN+rVV10": [1.09, 1.09, 7.3, 9.1, 10.3], "optB88-vdW": [0.97, 0.97, 8.5, 10.1, 11.2], "RPBE": [-0.11, 0.0, 13.0, 13.1, 13.1], "log10_prefactor": 18.7}], "(Cp)*": [{"step": "(Cp)* → CHCHCHCHCH*", "rev-vdW-DF2": [0.03, 0.83, 5.4, 6.9, 7.9], "r²SCAN+rVV10": [-0.09, 0.69, 6.9, 8.2, 9.0], "optB88-vdW": [0.0, 0.94, 4.3, 6.0, 7.1], "RPBE": [-0.03, 0.84, 5.3, 6.8, 7.9], "bonds_at_the_saddle": "C–C 2.19 Å", "log10_prefactor": 14.2}, {"step": "(Cp)* → cyclo[CCHCHCHCH]* + H*", "rev-vdW-DF2": [0.38, 1.23, 2.4, 4.4, 5.9], "r²SCAN+rVV10": [0.28, 1.17, 3.0, 4.9, 6.3], "optB88-vdW": [0.4, 1.3, 1.6, 3.8, 5.3], "RPBE": [0.31, 1.41, 0.5, 2.8, 4.5], "bonds_at_the_saddle": "C–H 1.82 Å", "log10_prefactor": 15.2}], "CO*": [{"step": "CO* → CO(g)", "values": "as above"}, {"step": "CO* → C* + O*", "rev-vdW-DF2": [-0.12, 2.06, -9.5, -5.8, -3.2], "r²SCAN+rVV10": [-0.36, 2.14, -10.3, -6.5, -3.8], "optB88-vdW": [-0.15, 2.07, -9.5, -5.8, -3.2], "RPBE": [0.16, 2.39, -13.0, -8.6, -5.6], "bonds_at_the_saddle": "C–O 1.78 Å", "log10_prefactor": 12.4}]}, "the_precursor_alone": {"about": "One dose and purge of the precursor on the clean face at 400 °C, in rev-vdW-DF2's simulation.", "gases_given_off_less_taken_up_per_nm2": {"CO(g)": 14, "CoCp(CO)2(g)": -7.3, "H2(g)": 2.7, "C2H2(g)": 1.0, "CH2CHCCH(g)": 0.022}, "left_on_each_nm2": {"Co*": 5.0, "CHCHCCHCH*": 3.2, "cyclo[CH(Si)CHCHCHCH]*": 2.8, "CHCC*": 1.0, "CHCHCHCCH*": 0.14, "Co(cyclo[CCHCHCHCH])*": 0.11}, "one_of_its_routes": "CoSi2(s) + CoCp(CO)2(g) → CoSi(s) + Co* + cyclo[CH(Si)CHCHCHCH]* + 2 CO(g)", "steps": [{"step": "CoCp(CO)2(g) → CoCp(CO)2*", "values": "as above"}, {"step": "CoCp(CO)2* → CoCp(CO)* + CO*, with no saddle by assumption", "values": "as above"}, {"step": "CoCp(CO)* → Co(Cp)* + CO*", "values": "as above"}, {"step": "Co(Cp)* → Co* + (Cp)*", "values": "as above"}, {"step": "CO* → CO(g)", "times": "2", "values": "as above"}, {"step": "CoSi2(s) → CoSi(s) + Si*", "reaction_energy_eV": {"rev-vdW-DF2": 0.18, "r²SCAN+rVV10": 0.16, "optB88-vdW": 0.19, "RPBE": 0.08}}, {"step": "(Cp)* + Si* → cyclo[CH(Si)CHCHCHCH]*", "values": "as above"}]}, "by_thermodynamics": {"about": "Each reactant's most favourable overall reaction by itself or with the film, whatever its rate, among the calculated solids and this network's gases, by rev-vdW-DF2's free energy at 300 °C.", "CoCp(CO)2": {"reaction": "9 CoSi2(s) + CoCp(CO)2(g) → 10 CoSi(s) + SiO2(s) + 7 SiC(s) + 5/2 H2(g)", "electronic energy, and free energy at 200, 300 and 400 °C with each gas at 1 bar, in eV": {"rev-vdW-DF2": [-9.93, -10.2, -10.16, -10.11], "r²SCAN+rVV10": [-10.56, -10.84, -10.8, -10.74], "optB88-vdW": [-10.26, -10.53, -10.5, -10.44], "RPBE": [-6.83, -7.1, -7.07, -7.01]}, "agreement": "The functionals agree on the sign at 300 °C, where they differ by up to 3.73 eV, or 39% of its mean size."}, "SiH3N(CH3)2": {"reaction": "7/4 CoSi2(s) + SiH3N(CH3)2(g) → 1/4 Si3N4(s) + 7/4 CoSi(s) + 2 SiC(s) + 9/2 H2(g)", "electronic energy, and free energy at 200, 300 and 400 °C with each gas at 1 bar, in eV": {"rev-vdW-DF2": [-1.85, -4.07, -4.39, -4.71], "r²SCAN+rVV10": [-1.9, -4.12, -4.44, -4.76], "optB88-vdW": [-1.97, -4.19, -4.51, -4.83], "RPBE": [-0.74, -2.96, -3.28, -3.61]}, "agreement": "The functionals agree on the sign at 300 °C, where they differ by up to 1.23 eV, or 30% of its mean size."}}, "decomposition_in_the_gas": {"method": "Single points in Gaussian bases in our DFT code, on PBE0-D3(BJ) structures, for the single steps that a search with the learned potential OrbMol-v2 found likeliest. Saddles have transition-state theory's rates, and bonds that break without one a ceiling, from rejoining at every collision. The rates are for 10 Pa of the vapour in 100 Pa of N2, and are forward ones alone, so less is lost where the products rejoin. Surfaces, chains and routes of several steps aren't counted, and can be far faster. Against 5 measured rates of silanes' and aluminium alkyls' eliminations at high pressure, the rates were off by a mean factor of 18.1 in ωB97M-V, 19.8 in PBE0-D3(BJ) and 86.0 in r²SCAN-D4. As free-energy barriers, in ωB97M-V, 8 differences between them of over 0.2 eV (0.68 on average) were 29% off, and 100% had the right sign. So ωB97M-V missed our pass mark (tenfold, with differences under 50% off and 85% right in sign). No transition metal's rate was checked, nor the slowing at low pressure. These rates aren't in the simulation.", "CoCp(CO)2": {"fastest_at_400_°C": "CoCp(CO)2 → CoCp(CO) + CO", "doubts": ["Some of these results are doubtful; see the notes after them."], "log10 of a ceiling on the calculated channels' forward rate per second at 200, 300 and 400 °C": {"ωB97M-V": [4.1, 5.4, 6.0], "PBE0-D3(BJ)": [2.8, 4.5, 5.5], "r²SCAN-D4": [-2.6, 1.0, 3.4], "ωB97M(2)": [-14.5, -8.8, -4.8], "CCSD(T)": [-1.1, 2.2, 4.2]}, "notes_on_the_results": {"doubts": ["The fastest channel, CoCp(CO)2 → CoCp(CO) + CO, needs a change of spin, so its real rate may be lower by many powers of ten.", "ωB97M-V's energy of CoCp(CO)2 → CoCp(CO) + CO is 66 kJ/mol below CCSD(T)'s 187 (both electronic), so the main value is unsure.", "The energy of CoCp(CO)2 → CoCp(CO) + CO by ωB97M(2) lies 108 kJ/mol outside the other functionals' 121 to 201 (all electronic). Either side may be wrong."]}}, "SiH3N(CH3)2": {"fastest_at_400_°C": "SiH3N(CH3)2 → SiHN(CH3)2 + H2", "log10 of the calculated channels' forward rate per second at 200, 300 and 400 °C": {"ωB97M-V": [-14.8, -9.8, -6.3], "PBE0-D3(BJ)": [-13.4, -8.7, -5.3], "r²SCAN-D4": [-12.9, -8.3, -4.9], "ωB97M(2)": [-15.8, -10.6, -7.0], "CCSD(T)": [-15.0, -10.0, -6.5]}}}}, "simulated_growth": {"about": "Simulated every 25 °C. Growth is the metal's atoms a nm² in the last cycle, and counts from 0.15. It's unlimited, as in chemical vapour deposition, if it's over 30 or if a dose of the precursor by itself still deposits over a quarter as much after 200 to 1,900 s of it, on the shared steps, which lack any traps or routes that this cycle's add. That deposit may then still be changing, by tenfold or more. What one reactant deposits otherwise is named at about that share, and etching is a net loss of the metal. Such rates assume an endless supply of gas. Self-limited growth needn't be saturated, since the cycle may clear the residues that stop a reactant by itself. A window is where growth is self-limited, the metal's share of the deposit is within 9 at.% of the film's, the precursor doesn't go on depositing with its residues, and no foreign solid is named. One is named only if it's favoured at the end of every dose (in unlimited growth, of the precursor's), among the elements and the incomplete set of compounds, nearly all binary, that were calculated. The face also has to hold over one atom a nm² of each of its foreign elements, even if only in whole ligands, so a solid may be favoured within a window too. Of several, the one that gains most for each of its atoms is named, though another may be more stable. All four functionals put every checked deposition from a halide, a carbonyl or RuO4 too far uphill, by about half of its enthalpy's mean size, so a lack of growth, or etching, may be false even where they agree.", "doubt": "As the precursor lands, a ligand already lets go of much of its hold on the metal, so its binding includes that, and its first barriers aren't those of the whole molecule. Whether a search finds such a form is partly chance, and can make similar precursors' binding differ by over 2 eV. The precursor's carbon has no sink in the model's main runs, so any that stays shuts the face, and limits the growth by assumption. A lack of deposition by the precursor alone, or a window's upper end, is therefore no sign that it's stable. In the other limit, if its carbon can also become graphite with no barrier, which may be too easy, the precursor alone first goes on depositing at 450 °C in rev-vdW-DF2. Only bare C atoms and chains become graphite, so any other fragments can jam the face, and delay that by over 100 K.", "rev-vdW-DF2": {"outcomes": {"50 °C": "no growth of CoSi2", "75 to 650 °C": "no growth of CoSi2, with solid C favoured"}, "°C": [100, 150, 200, 250, 300, 350, 400], "Co in a cycle": [0, 0, 0, 0, 0, 0, 0], "Si in a cycle": [0, 0, 0, 0, 0, 0, 0], "Co from the precursor alone, with no sink for its carbon": [0, 0, 0, 0, 0, 0.0056, 0], "Co from the precursor alone, if its residues can form solids, and its carbon graphite, with no barrier": [0, 0, 0, 0, 0, 0.0054, 0.019], "still_changing_in_the_last_cycle": "575 °C", "C left in broken ligands by its first dose": [33, 37, 37, 37, 37, 36, 34], "at_400_°C_where_the_cycles_give_no_growth": {"left_on_each_nm2": {"Co*": 4.4, "CHCHCCHCH*": 3.8, "cyclo[CH(Si)CHCHCHCH]*": 2.1, "SiN(CH3)2*": 1.5}, "most_limiting_step": "SiN(CH3)2* + H* → HN(CH3)2* + Si*, in the dose and purge of SiH3N(CH3)2. Its barrier on the bare face is 1.19 eV. Made ten times faster both ways, it raises the growth a few cycles later from 0.00015 to 0.00047, the most of 11 tried that pile up no residue. Over the last 20 of 200 more cycles the mean growth is 0.00028 with that haste, and 5.9e-05 without."}}, "r²SCAN+rVV10": {"outcomes": {"50 to 75 °C": "no growth of CoSi2", "100 °C": "no growth of CoSi2, with solid Si3N4 favoured", "125 to 650 °C": "no growth of CoSi2, with solid C favoured"}, "°C": [100, 150, 200, 250, 300, 350, 400], "Co in a cycle": [0, 0, 0, 0, 0, 0, 0], "Si in a cycle": [0, 0, 0, 0, 0, 0, 0], "Co from the precursor alone, with no sink for its carbon": [0, 0, 0, 0, 0, 0, 0], "Co from the precursor alone, if its residues can form solids, and its carbon graphite, with no barrier": [0, 0, 0, 0, 0, 0, 0], "still_changing_in_the_last_cycle": "650 °C", "C left in broken ligands by its first dose": [37, 38, 39, 40, 40, 40, 40], "at_400_°C_where_the_cycles_give_no_growth": {"left_on_each_nm2": {"Co*": 5.0, "CHCHCCHCH*": 4.2, "cyclo[CH(Si)CHCHCHCH]*": 2.9, "CHCHCHCCH*": 0.69}, "most_limiting_step": "None was confirmed. Making SiH3N(CH3)2* → SiH2N(CH3)2* + H* ten times faster both ways raises the growth a few cycles later from 1.9e-07 to 4.4e-07, the most of 24 tried that pile up no residue, but that gain fades. Over the last 20 of 200 more cycles the mean growth is 9.9e-08 with that haste, and 7.9e-08 without. No other step was followed so long."}}, "optB88-vdW": {"outcomes": {"50 to 650 °C": "no growth of CoSi2, with solid C favoured"}, "°C": [100, 150, 200, 250, 300, 350, 400], "Co in a cycle": [0, 0, 0, 0, 0, 0, 0], "Si in a cycle": [0.0062, 0, 0, 0, 0, 0, 0], "Co from the precursor alone, with no sink for its carbon": [0, 0, 0, 0, 0, 0, 0.0087], "Co from the precursor alone, if its residues can form solids, and its carbon graphite, with no barrier": [0, 0, 0, 0, 0, 0, 0.013], "still_changing_in_the_last_cycle": "50 and 525 to 550 °C", "C left in broken ligands by its first dose": [32, 38, 38, 38, 38, 38, 35], "at_400_°C_where_the_cycles_give_no_growth": {"left_on_each_nm2": {"Co*": 5.0, "CHCC*": 2.9, "cyclo[CH(Si)CHCHCHCH]*": 2.4, "CHCHCCHCH*": 2.3}, "most_limiting_step": "None was confirmed. Making CHCHCHCCH* → CHCCH* + C2H2* ten times faster both ways raises the growth a few cycles later from 3e-05 to 6.9e-05, the most of 23 tried that pile up no residue, but that gain fades. Over the last 20 of 200 more cycles the mean growth is 8.6e-06 with that haste, and 9.4e-06 without. No other step was followed so long."}}, "RPBE": {"outcomes": {"50 to 75 °C": "no growth of CoSi2", "100 to 650 °C": "no growth of CoSi2, with solid C favoured"}, "°C": [100, 150, 200, 250, 300, 350, 400], "Co in a cycle": [0, 0, 0, 0, 0, 0, 0], "Si in a cycle": [0, 0, 0, 0, 0.0098, 0.0086, 0], "Co from the precursor alone, with no sink for its carbon": [0, 0, 0.011, 0, 0, 0.0052, 0.0063], "Co from the precursor alone, if its residues can form solids, and its carbon graphite, with no barrier": [0, 0, 0.011, 0, 0, 0, 0.021], "still_changing_in_the_last_cycle": "350 and 425 °C", "earlier_cycles_that_did_grow_where_the_last_doesn't,_if_ten_or_more": {"375 °C": 10}, "C left in broken ligands by its first dose": [15, 18, 13, 10, 9.6, 9.1, 7.7], "at_400_°C_where_the_cycles_give_no_growth": {"left_on_each_nm2": {"CHCC*": 5.3, "Si*": 4.8, "Co*": 2.8, "SiN(CH3)2*": 2.4}, "most_limiting_step": "SiH3N(CH3)2* → SiH2N(CH3)2* + H*, in the dose and purge of SiH3N(CH3)2. Its barrier on the bare face is 0.00 eV. Made ten times faster both ways, it raises the growth a few cycles later from 0.0021 to 0.0087, the most of 8 tried that pile up no residue. Over the last 20 of 200 more cycles the mean growth is 0.0013 with that haste, and 0.00033 without."}}, "rev-vdW-DF2, if every adsorbate crowds every other": {"50 to 75 °C": "no growth of CoSi2", "100 to 650 °C": "no growth of CoSi2, with solid C favoured"}}, "one_simulated_cycle": {"about": "Cycle 100 of rev-vdW-DF2's simulation at 400 °C, on each nm². Only the largest amounts are given.", "doses": [{"dose": "CoCp(CO)2", "gases_given_off_less_taken_up": {}, "left_after_its_purge": {"Co*": 4.4, "CHCHCCHCH*": 3.8, "cyclo[CH(Si)CHCHCHCH]*": 2.1, "SiN(CH3)2*": 1.5, "CHCC*": 1.3, "CHCHCHCCH*": 0.051}, "change_in_solids": {}}, {"dose": "SiH3N(CH3)2", "gases_given_off_less_taken_up": {}, "left_after_its_purge": {"Co*": 4.4, "CHCHCCHCH*": 3.8, "cyclo[CH(Si)CHCHCHCH]*": 2.1, "SiN(CH3)2*": 1.5, "CHCC*": 1.3, "CHCHCHCCH*": 0.051}, "change_in_solids": {}}]}, "simulated_window_up_to_400_°C": {"rev-vdW-DF2": "none", "r²SCAN+rVV10": "none", "optB88-vdW": "none", "RPBE": "none", "agreement": "No functional has one.", "rev-vdW-DF2, if every adsorbate crowds every other": "none"}}